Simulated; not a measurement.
{"formula": "NiMnCr2O6", "space_group": "R3", "property": "electronic permittivity and Born charges", "method": {"name": "HSE06 perturbation theory, with the ions held, on the structure from r²SCAN+U (U = 2.4 eV on Ni, 1.7 eV on Mn and 1 eV on Cr), in its magnetic order", "program": "dft", "known_error": "In our tests of HSE06 on 15 magnetic insulators, beside four in which it gave no value or didn't finish, the electronic permittivity was typically 6% from the measured one, and no crystal's mean error was much over 10%, except in two compounds of Eu, whose values were 20 and 51% too high."}, "notes": ["The indices and the reflectance, at normal incidence, hold well below the gap and above the vibrations, and the polarisability is by Clausius and Mossotti's relation. A single permittivity is a mean over directions, and the single index and the reflectance follow from the mean electronic permittivity. The principal indices are listed lowest first, and the birefringence is their spread.", "Tensors have x along a and y in the plane of a and b, and a Born tensor is that of the atom at its site's listed position, with a row for each direction of the field. An element's sites are numbered in the structure's order.", "The structure's stability wasn't tested in HSE06.", "The remaining notes are on the crystal's structure and ground state.", "In our tests on oxides, the gap in r²SCAN with a U missed measured ones by 0.5 eV on average, and was about as often too wide as too narrow.", "r²SCAN+U can choose the wrong magnetic order, or give one to a crystal that really has none."], "values": {"electronic_permittivity": 6.14, "refractive_index": 2.48, "principal_refractive_indices": [2.467, 2.467, 2.497], "birefringence": 0.03, "reflectance_below_the_gap": 0.18, "electronic_polarisability_Å3_per_formula_unit": 14.5, "electronic_permittivity_tensor": [[6.09, 0, 0], [0, 6.09, 0], [0, 0, 6.24]], "born_charges_e": [{"site": "Ni", "mean": 2.21, "tensor": [[2.09, 0.48, 0], [-0.48, 2.09, 0], [0, 0, 2.45]]}, {"site": "Mn", "mean": 4.17, "tensor": [[4.22, -0.13, 0], [0.13, 4.22, 0], [0, 0, 4.06]]}, {"site": "Cr1", "mean": 3.29, "tensor": [[2.83, -0.02, 0], [0.02, 2.83, 0], [0, 0, 4.23]]}, {"site": "Cr2", "mean": 3.17, "tensor": [[3.54, -0.23, 0], [0.23, 3.54, 0], [0, 0, 2.41]]}, {"site": "O1", "mean": -2.06, "tensor": [[-1.47, 0.29, -0.49], [0.36, -2.53, -0.18], [-0.59, -0.36, -2.19]]}, {"site": "O2", "mean": -2.21, "tensor": [[-2.29, 0.31, 0], [0.31, -2.16, 1.01], [-0.07, 1.21, -2.19]]}]}, "structure": {"cell": {"a": 4.967, "c": 13.511}, "sites": [["Ni", "3a", 0, 0, 0], ["Mn", "3a", 0, 0, 0.4914], ["Cr", "3a", 0, 0, 0.2943], ["Cr", "3a", 0, 0, 0.7985], ["O", "9b", 0.0098, 0.2988, 0.3969], ["O", "9b", 0.0235, 0.6753, 0.5582]], "relaxed_in": "r²SCAN+U (U = 2.4 eV on Ni, 1.7 eV on Mn and 1 eV on Cr)", "starting_structure": "a calculated one from the Alexandria database"}, "ground_state": {"method": "r²SCAN+U", "program": "dft", "energy_above_hull_meV_per_atom": 9, "magnetic_order": "ferrimagnetic"}, "run_times": {"this_property": ["HSE06 single point (10 atoms, 4×4×4 k-mesh, spin-polarised): 12 s on 16 vCPUs (AMD EPYC).", "HSE06 DFPT permittivity and Born charges with their ground state (10 atoms, 4×4×4 k-mesh, further k-points of its own for the field's response, spin-polarised): 2.2 min on 16 vCPUs (Intel Xeon).", "Together these used 39 vCPU-minutes."]}}